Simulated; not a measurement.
{"formula": "Ba4In5Bi6", "space_group": "Cmc2_1", "property": "orbital make-up of the electronic states", "method": {"name": "r²SCAN+rVV10, with Löwdin's projections of the states", "program": "our DFT code", "known_error": "In our tests on 61 crystals, our DFT code and VASP agreed within 0.05 eV on a centre and 1 point on a share nine times in ten, but another choice of orbitals often changes a share by 10 to 60% of itself, and typically moves a centre by 0.1 eV, or by 0.3 for an early metal's d and 0.7 for a metal's p."}, "notes": ["Our DFT code projects the states on free atoms' orbitals, made orthogonal by Löwdin's method, and our own script averages over energy, so counts and shares are approximate.", "A shell's centre is the mean energy of the middle 80% of its filled states, over all its element's atoms, and its marks are the means around their 10% and 90% points. Its count includes its share of the bonds, so a formally empty shell has one too.", "Energies are from the Fermi level, and states are counted down to −17 eV. A shell may have gaps between its marks, so its centre is a mean and needn't be a level. Weight in a distant band can pull a mark far out, and the centre too.", "Densities of states are of both spins, and are converged to about 5%, except beside narrow peaks and in dips. Those at the Fermi level are averaged over about 0.1 eV, so beside a steep edge they take in its tail.", "The rest of the states lies in shells that aren't named, such as most elements' outer s, or in no orbital, as between the atoms. Most metals' empty p shells aren't projected on, so their neighbours' counts and shares take in part of that weight.", "The empty d shell of Ba is projected on for the shares, and not for the counts.", "The d shell of Ba is wide enough to take in part of the neighbours' states, so its weight at the Fermi level can be too high.", "These states are calculated without spin–orbit coupling, which would split Ba 5p, Bi 6p and In 5p."], "values": {"filled_shells": {"Ba 5p": {"electrons_per_atom": 6.0, "centre_eV": -14.43, "lower_mark_eV": -14.6, "upper_mark_eV": -14.1}, "In 5s": {"electrons_per_atom": 1.5, "centre_eV": -5.04, "lower_mark_eV": -8.1, "upper_mark_eV": -0.9}, "In 5p": {"electrons_per_atom": 1.9, "centre_eV": null, "lower_mark_eV": null, "upper_mark_eV": -0.7}, "Bi 6s": {"electrons_per_atom": 1.8, "centre_eV": -10.98, "lower_mark_eV": -11.8, "upper_mark_eV": -7.2}, "Bi 6p": {"electrons_per_atom": 3.8, "centre_eV": -2.51, "lower_mark_eV": -5.5, "upper_mark_eV": -0.9}}, "states_at_the_fermi_level_per_eV_per_atom": 0.33, "mean_states_per_eV_per_atom_in_ranges_from_the_fermi_level": {"−1.5 to 0 eV": 0.39, "−0.3 to 0 eV": 0.34, "0 to 0.3 eV": 0.29, "0 to 1.5 eV": 0.55}, "shares_at_the_fermi_level_percent": {"Bi 6p": 29, "In 5p": 25, "Ba 5d": 20, "In 5s": 16, "Bi 6s": 4, "the rest": 5}, "states_at_the_fermi_level_per_eV_per_atom_of_its_element": {"Ba 5d": 0.25, "In 5s": 0.16, "In 5p": 0.26, "Bi 6s": 0.035, "Bi 6p": 0.24}}, "structure": {"cell": {"a": 5.339, "b": 23.28, "c": 17.614}, "sites": [["Ba", "4a", 0, 0.024, 0], ["Ba", "4a", 0, 0.0331, 0.2661], ["Ba", "4a", 0, 0.1709, 0.8064], ["Ba", "4a", 0, 0.1687, 0.4538], ["In", "4a", 0, 0.1541, 0.1255], ["In", "4a", 0, 0.321, 0.1314], ["In", "4a", 0, 0.3408, 0.7793], ["In", "4a", 0, 0.3355, 0.4798], ["In", "4a", 0, 0.4509, 0.1858], ["Bi", "4a", 0, 0.0962, 0.6308], ["Bi", "4a", 0, 0.2257, 0.2647], ["Bi", "4a", 0, 0.2342, 0.995], ["Bi", "4a", 0, 0.414, 0.6277], ["Bi", "4a", 0, 0.429, 0.9027], ["Bi", "4a", 0, 0.4319, 0.364]], "relaxed_in": "r²SCAN+rVV10", "starting_structure": "a calculated one from the Alexandria database"}, "ground_state": {"method": "r²SCAN+rVV10", "program": "our DFT code", "energy_above_hull_meV_per_atom": 61, "magnetic_order": "none"}, "notes_on_the_results": {"notes": ["Part of In 5p lies far down, among the s bands, which pull its lower mark down to −11.3 eV, and can pull its centre too, which comes out at −3.54 eV, so neither is given as a value.", "Within 1.5 eV of the Fermi level the density of states, per eV and atom and averaged over about 0.1 eV, is highest (0.80) at +1.35 eV. Within 1.5 eV of the Fermi level it is lowest (0.22) at −0.75 eV."]}, "run_times": {"this_property": ["Our DFT code, r²SCAN+rVV10 single point with density of states, 2 runs (30 atoms, 147 k-points, 676-point k-mesh for the density of states): 26 to 33 min each on 16 vCPUs (Intel Xeon).", "Of these, the runs added for the analysis of the shells (methods run: r²SCAN+rVV10) used 8.7 vCPU-hours.", "Of these, the runs added for the analysis of the Fermi level (methods run: r²SCAN+rVV10) used 6.9 vCPU-hours.", "A calculation may also rest on runs that weren't added for it."]}}